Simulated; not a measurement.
{"formula": "Ni3V2O8", "space_group": "Cmce", "property": "the elastic constants, and the bulk, shear and Young's moduli, in a hybrid", "method": {"name": "small strains in a hybrid, starting from the crystal as relaxed in B3LYP", "program": "dft", "run_in": "B3LYP", "as_run": ["The DFT code strained the relaxed crystal in B3LYP. Its stresses aren't corrected for its coarse k-mesh, since we make no such correction for a magnetic insulator."], "in_general": "The crystal is strained slightly along each independent direction, in the hybrid that relaxed it and its own magnetic order. Each cell's atoms are relaxed on a coarse k-mesh, and r²SCAN's change of stress on a fine one corrects for that, except in a magnetic or correlated insulator, or where a strain nearly closes r²SCAN's gap. The moduli are Hill's means at 0 K. The DFT code relaxes the crystal and each strained cell's atoms, and gives the stresses. Our own scripts combine them and fit the constants."}, "notes": ["The DFT code strained the relaxed crystal in B3LYP. Its stresses aren't corrected for its coarse k-mesh, since we make no such correction for a magnetic insulator."], "values": {"bulk_modulus_in_GPa": 133, "shear_modulus_in_GPa": 68, "Young's_modulus_in_GPa": 175}, "structure": {"cell": {"a": 5.993, "b": 11.491, "c": 8.301}, "sites": [["Ni", "4a", 0, 0, 0], ["Ni", "8e", 0.25, 0.1309, 0.25], ["V", "8f", 0, 0.1235, 0.6188], ["O", "8f", 0, -0.001, 0.2451], ["O", "8f", 0, 0.2489, 0.2257], ["O", "16g", 0.2294, 0.1177, 0.4999]], "relaxed_in": "B3LYP", "starting_structure": "a measured one from the Crystallography Open Database"}, "notes_on_the_results": {"notes": ["Elastic constants in GPa (atoms relaxed under strains of about 1%, x along a and y in the plane of a and b, averaged over magnetic domains): C₁₁ = 210, C₁₂ = 81.0, C₁₃ = 87.9, C₂₂ = 241, C₂₃ = 92.0, C₃₃ = 226, C₄₄ = 66.0, C₅₅ = 74.9, C₆₆ = 62.0.", "A polycrystal, by Hill's mean: bulk modulus 133 GPa, shear modulus 68.2 GPa, Young's modulus 175 GPa, Poisson's ratio 0.28."]}, "run_times": {"this_calculation": ["B3LYP relaxation in a fixed cell for the elastic constants, 9 runs (26 atoms, 24 k-points, spin-polarised): from 92 s to 4.5 min (both of those: 5 steps) on 16 vCPUs, summing to 20 min."]}}